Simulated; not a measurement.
{"formula": "CsRb2MgF5", "space_group": "Immm", "property": "Bader charges", "method": {"name": "r²SCAN, with Bader's analysis of the density", "program": "our DFT code", "known_error": "In our tests on over 100 crystals, our DFT code's and VASP's mean charges of an element differed by 0.01 e in the median, and by about 0.3 e at most, in perchlorates, where our DFT code's match a calculation with all the electrons."}, "notes": ["A Bader charge is not an oxidation state: in a salt it's usually smaller, and in an alloy it also counts how the atoms share the space.", "Our own script averages the atoms' charges, and gives any maximum of the density on a bond between two like atoms of a non-metal or metalloid to those atoms.", "The remaining notes are on the crystal's structure and ground state.", "The gap of a halide in r²SCAN is typically 25 to 35% too narrow, by our tests."], "structure": {"cell": {"a": 4.084, "b": 6.465, "c": 12.666}, "sites": [["Cs", "2a", 0, 0, 0], ["Rb", "4j", 0.5, 0, 0.2811], ["Mg", "2c", 0.5, 0.5, 0], ["F", "2d", 0.5, 0, 0.5], ["F", "8l", 0, 0.2164, 0.3853]], "relaxed_in": "r²SCAN", "starting_structure": "a calculated one from the Alexandria database"}, "values": {"mean_charges_e": {"Cs": 0.91, "Rb": 0.89, "Mg": 1.79, "F": -0.89}, "mean_basin_volumes_Å3": {"Cs": 33.7, "Rb": 25.3, "Mg": 4.6, "F": 15.5}}, "ground_state": {"method": "r²SCAN", "program": "our DFT code", "energy_above_hull_meV_per_atom": 12, "magnetic_order": "none"}, "run_times": {"this_property": ["Our DFT code, r²SCAN single point with Bader charges (9 atoms, 243 k-points): 9 s on 4 vCPUs (Intel Xeon)."]}}